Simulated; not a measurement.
{"formula": "LaCuAlSi2", "space_group": "I-4m2", "property": "plasma frequency and Fermi velocity", "method": {"name": "r²SCAN", "program": "The DFT code and BoltzTraP2 26.3.1", "known_error": "In our tests on 28 metals, its plasma frequencies missed the measured ones by 13% in the median and were mostly too high, most of all in the magnets Fe and FeSn, at 1.7 and 2.6 times the measured."}, "notes": ["BoltzTraP2 interpolated the bands from 525 irreducible k-points. The sums over the Fermi surface are at 300 K, without spin–orbit coupling. The plasma frequency is Drude's, unscreened. All electrons are taken to have one mean free path λ, which isn't calculated. Correlations that make electrons heavier are left out."], "values": {"plasma_frequency_eV": 4.82, "rms_fermi_velocity_1e5_m_per_s": 6.51, "resistivity_times_mean_free_path_1e-16_ohm_m2": 14.3, "lowest_plasma_frequency_eV": 3.78, "highest_plasma_frequency_eV": 6.42, "resistivity_times_mean_free_path_along_best_axis_1e-16_ohm_m2": 8.25, "resistivity_times_mean_free_path_along_worst_axis_1e-16_ohm_m2": 22.7}, "structure": {"cell": {"a": 4.124, "c": 10.668}, "sites": [["La", "2a", 0, 0, 0], ["Cu", "2c", 0, 0.5, 0.25], ["Al", "2d", 0, 0.5, 0.75], ["Si", "4e", 0, 0, 0.3837]], "relaxed_in": "r²SCAN", "starting_structure": "a calculated one from the Alexandria database"}, "ground_state": {"method": "r²SCAN", "program": "dft", "energy_above_hull_meV_per_atom": 60, "magnetic_order": "none"}, "notes_on_the_results": {"notes": ["The plasma frequency is 3.78 eV in the ab plane and 6.42 along c, with a root mean square of 4.82. On their own k-mesh, these sums have 0.38 states per eV and atom at the Fermi level.", "The resistivity times λ is 22.7 × 10⁻¹⁶ Ω m² in the ab plane and 8.25 along c, with a harmonic mean of 14.3."]}, "run_times": {"this_property": ["r²SCAN single point with band energies, 4 runs (5 atoms, 512 k-points): from 16 s (bands at 210 k-points) to 37 s (bands at 320 k-points) on 4 vCPUs, summing to 91 s.", "r²SCAN single point with band energies (5 atoms, 512 k-points, bands at 525 k-points): 6 s on 16 vCPUs (AMD EPYC).", "BoltzTraP2, band interpolation and Boltzmann transport, 3 runs (5 atoms, 3 bands): from 6 s (89 irreducible k-points) to 9 s (525 irreducible k-points) on 4 vCPUs (AMD EPYC), summing to 21 s.", "Together these used 9.1 vCPU-minutes."]}}